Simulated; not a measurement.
{"material": "amorphous SiO₂/largely crystalline HfO₂ with an oxide layer of 75% Nb and 25% B", "family": "dipole layers between amorphous silica and largely crystalline hafnia", "design": {"dopant": "Nb", "codopant": "B", "share": 25}, "added_cations_1e14_per_cm2": {"B": 1.81, "Nb": 5.44}, "method": "Learned potentials made this structure. NEP89 quenched the two films, and PET-MAD relaxed them, and then, with every mass set to 25 u, melted the middle of the stack at 5000 K, held it at 3200 K for 4.5 ps, cooled it to 1400 K in 9 ps and then to 100 K, and relaxed it. r²SCAN at 500 eV (PAW, Γ point, dipole correction) then relaxed it for up to 12 steps, towards 0.12 eV/Å. Atoms tagged 0 stayed where the potentials put them, and those tagged 2 moved as one body. The undoped stacks' and crystalline oxides' values were calculated beforehand in the DFT code, with the same PAW files. A threshold shift is the vacuum step of a blank, which is the same stack with a layer of HfO₂, less this stack's.", "check_against_measurements": "This method missed its check: for six elements, differences between mean shifts were 0.32 V off, where 0.25 was allowed and predicting no change gives 0.44. That supports a large change's direction, and not its size. The other quantities are unchecked. No measured shift was compared for B. No measured shift was compared for Nb.", "limits": "There is no silicon channel, gate metal or fixed charge, and the layer was put at the interface by hand. The potentials have no explicit long-range electrostatics. PET-MAD's energies favour large dipoles more than r²SCAN's do, so it probably exaggerates differences between layers. The slab's free faces can set its gap. The melt's height is fixed by an assumed volume for each oxide, which the added thickness mostly repeats.", "note": "This is one small glass. Its step scatters from glass to glass by 0.6 to 1.2 V, depending on the layer, so only the mean of many is a prediction. A state's shares are as the DFT code divides it among the atoms, and another division would give other shares.", "zero_of_the_shifts": "The blank only adds HfO₂ to HfO₂, which should shift nothing, yet its vacuum step lies 0.26 ± 0.05 V from that of the stack with no layer, for an unknown cause. So the zero of these shifts is unsure by about that much, and those from the blank were mostly more negative than the measured ones. This layer's mean shift is negative from the blank and positive from the stack with no layer, so the calculation doesn't show which way it moves a threshold.", "threshold_shift_of_all_cells_V": {"mean": -0.247, "standard_error": 0.063, "cells": 122, "mean_from_the_stack_with_no_layer": 0.011}, "r2SCAN": {"vacuum_step_hafnia_less_silica_eV": -1.032, "slab_gap_eV": 3.295, "highest_filled_state_shares": {"O": 0.96, "Si": 0.0, "Hf": 0.04, "Nb": 0.0, "B": 0.0}, "lowest_empty_state_shares": {"O": 0.32, "Si": 0.02, "Hf": 0.03, "Nb": 0.63, "B": 0.0}, "threshold_shift_V": -0.461, "largest_force_left_eV_per_angstrom": 0.089, "dopants": {"B": {"effective_coordination_number": 3.37, "oxygen_bond_angstrom": 1.418, "share_of_its_oxygens_on_Si": 0.14, "share_of_its_oxygens_on_Hf": 0.57}, "Nb": {"effective_coordination_number": 4.44, "oxygen_bond_angstrom": 1.887, "share_of_its_oxygens_on_Si": 0.41, "share_of_its_oxygens_on_Hf": 0.48}}, "Si_O_Si_bridges": 41, "oxygens_on_one_Si": 14, "O_O_bonds": 0}, "HSE06_on_that_structure": {"vacuum_step_hafnia_less_silica_eV": -1.134, "slab_gap_eV": 4.385}, "structure_from_the_learned_potentials": {"cell_angstrom": [10.5, 10.5, 30.0], "elements": "O Si Si O O Si Si O O Si O O Si O O O O O Si O O O O O O O O O Si O O Si O O O Si Si O O O Si O O O Si O O Si O O Si Si Si O Si O O O O Si O O Si Si Si O Si Si O O O O Hf Hf O Hf Hf O O O Hf Hf O O O O O O O O O O Hf O O O Hf Hf Hf O O O O O O Hf O Hf O O O O O O O O O Hf Hf Hf O O O Hf O O O Hf O O Hf Hf Hf O O Hf O O Hf O O Hf O Hf O O O O Nb O O O O Nb O O O O O O B O O O Nb B Nb Nb Nb O", "tags": "10001011111010010011000010101010111011110000100001011100011010100010011012111211221212221212222112122111222112121122222121111112121121222211112211111111111111111111111111", "positions_angstrom": [[10.487, 0.288, 9.986], [2.773, 7.508, 6.321], [5.548, 6.995, 7.125], [3.584, 1.217, 8.066], [0.019, 2.963, 10.722], [3.217, 6.475, 8.831], [9.94, 2.024, 16.0], [2.192, 1.834, 10.183], [4.026, 0.105, 10.618], [4.536, 0.352, 12.153], [7.555, 2.662, 9.401], [2.497, 7.604, 7.921], [0.745, 1.481, 10.805], [8.548, 8.969, 6.163], [0.393, 4.509, 6.9], [9.539, 7.643, 11.969], [6.854, 7.806, 7.637], [10.115, 5.268, 9.263], [3.66, 1.394, 9.671], [4.383, 9.481, 13.003], [9.142, 8.653, 8.734], [6.147, 5.694, 6.364], [2.276, 0.732, 5.934], [8.913, 0.657, 7.7], [0.72, 5.66, 11.324], [10.33, 0.14, 5.556], [8.698, 7.389, 14.415], [8.212, 4.478, 7.607], [8.212, 7.556, 12.879], [4.796, 1.503, 5.784], [0.822, 0.927, 12.336], [2.027, 4.667, 6.853], [3.13, 6.522, 10.427], [7.714, 2.542, 12.088], [4.826, 2.436, 10.098], [0.05, 9.358, 9.154], [6.081, 3.382, 9.657], [3.05, 1.573, 17.609], [6.101, 0.668, 12.22], [1.817, 7.439, 12.446], [6.69, 4.342, 7.064], [7.545, 0.778, 5.44], [4.416, 7.71, 6.169], [2.776, 3.269, 6.444], [7.607, 0.944, 11.744], [5.593, 3.934, 8.206], [2.401, 5.958, 5.886], [9.656, 5.201, 7.715], [9.346, 6.672, 7.104], [2.816, 4.726, 12.525], [8.824, 0.057, 6.168], [10.177, 0.541, 13.455], [0.532, 7.296, 11.442], [0.743, 8.244, 10.134], [1.202, 10.078, 6.261], [2.55, 5.073, 8.342], [4.798, 6.534, 8.485], [7.828, 4.602, 14.273], [5.697, 7.968, 15.16], [6.364, 1.635, 6.197], [8.882, 4.83, 11.571], [6.475, 1.238, 7.779], [10.199, 4.555, 10.703], [3.366, 1.736, 6.551], [7.773, 1.135, 8.762], [0.888, 9.844, 7.852], [2.947, 6.306, 12.025], [8.456, 7.984, 7.429], [6.737, 3.186, 5.952], [6.228, 4.486, 10.806], [7.732, 0.354, 10.193], [1.851, 8.677, 5.668], [4.54, 8.841, 20.465], [4.573, 2.069, 24.134], [2.031, 6.96, 17.575], [8.689, 7.126, 18.394], [7.382, 2.006, 17.23], [2.822, 0.921, 24.558], [4.326, 9.111, 17.431], [7.183, 8.82, 12.793], [2.82, 9.987, 23.031], [6.326, 9.985, 23.029], [8.288, 2.16, 19.017], [4.573, 3.322, 22.553], [0.907, 2.088, 16.639], [6.325, 8.612, 24.499], [9.823, 8.611, 24.511], [8.084, 8.574, 22.548], [2.778, 9.732, 21.023], [2.821, 6.173, 24.56], [3.087, 7.183, 20.25], [4.573, 0.598, 22.744], [9.82, 4.732, 23.035], [8.072, 5.85, 22.74], [6.324, 0.92, 24.557], [10.422, 6.863, 19.563], [8.012, 3.734, 20.264], [4.572, 7.32, 24.131], [7.987, 5.056, 16.18], [1.065, 8.574, 22.548], [8.075, 3.324, 22.551], [1.319, 9.413, 18.94], [6.572, 0.357, 18.238], [8.812, 0.32, 12.609], [1.072, 0.601, 22.742], [2.82, 4.733, 23.038], [4.572, 5.847, 22.745], [1.368, 3.494, 20.24], [5.353, 7.352, 19.311], [6.324, 3.362, 24.506], [8.816, 0.91, 16.409], [8.075, 0.601, 22.739], [4.71, 3.294, 19.225], [9.768, 0.054, 20.836], [1.072, 3.323, 22.555], [2.819, 8.613, 24.499], [6.323, 6.172, 24.558], [8.075, 2.068, 24.133], [6.323, 4.734, 23.035], [7.822, 0.102, 19.987], [4.574, 8.572, 22.548], [8.111, 8.795, 19.268], [2.906, 4.664, 20.843], [4.582, 5.466, 19.911], [2.093, 3.626, 18.224], [10.143, 1.868, 14.395], [1.327, 7.358, 15.363], [8.074, 7.32, 24.131], [10.403, 9.69, 14.357], [9.818, 3.36, 24.509], [4.241, 3.478, 17.205], [1.188, 0.344, 20.359], [1.069, 7.321, 24.132], [6.216, 4.749, 20.893], [9.82, 6.168, 24.56], [9.823, 9.982, 23.033], [9.823, 0.917, 24.56], [1.07, 5.848, 22.744], [4.673, 2.117, 20.801], [6.6, 1.862, 20.801], [0.855, 1.806, 19.004], [5.103, 7.217, 17.103], [2.823, 3.362, 24.51], [1.072, 2.067, 24.137], [4.327, 6.71, 12.763], [6.415, 3.858, 16.88], [6.27, 9.722, 20.969], [4.412, 0.348, 19.644], [3.769, 3.4, 13.501], [5.342, 1.695, 16.548], [9.685, 8.7, 17.134], [4.42, 5.422, 17.903], [3.468, 3.573, 15.311], [10.099, 8.101, 15.516], [5.468, 3.844, 13.339], [7.015, 6.72, 17.048], [9.956, 4.071, 20.775], [2.521, 1.923, 20.859], [9.025, 3.328, 16.465], [3.725, 1.594, 12.867], [2.336, 6.985, 16.203], [8.149, 5.217, 18.953], [9.54, 6.279, 16.616], [7.013, 6.467, 12.622], [5.522, 8.011, 13.391], [1.648, 2.281, 17.826], [4.622, 0.39, 17.774], [1.536, 7.617, 19.228], [7.306, 4.352, 12.465], [3.575, 6.735, 15.814]]}, "structure_after_r2SCAN": {"cell_angstrom": [10.5, 10.5, 30.0], "elements": "O Si Si O O Si Si O O Si O O Si O O O O O Si O O O O O O O O O Si O O Si O O O Si Si O O O Si O O O Si O O Si O O Si Si Si O Si O O O O Si O O Si Si Si O Si Si O O O O Hf Hf O Hf Hf O O O Hf Hf O O O O O O O O O O Hf O O O Hf Hf Hf O O O O O O Hf O Hf O O O O O O O O O Hf Hf Hf O O O Hf O O O Hf O O Hf Hf Hf O O Hf O O Hf O O Hf O Hf O O O O Nb O O O O Nb O O O O O O B O O O Nb B Nb Nb Nb O", "tags": "10001011111010010011000010101010111011110000100001011100011010100010011012111211221212221212222112122111222112121122222121111112121121222211112211111111111111111111111111", "positions_angstrom": [[10.48, 0.3, 9.952], [2.773, 7.508, 6.321], [5.548, 6.995, 7.125], [3.584, 1.217, 8.066], [0.063, 2.95, 10.707], [3.217, 6.475, 8.831], [10.098, 1.83, 15.933], [2.228, 1.825, 10.159], [4.086, 0.09, 10.596], [4.586, 0.33, 12.139], [7.577, 2.658, 9.39], [2.497, 7.604, 7.921], [0.781, 1.466, 10.764], [8.548, 8.969, 6.163], [0.393, 4.509, 6.9], [9.54, 7.61, 11.858], [6.854, 7.806, 7.637], [10.115, 5.268, 9.263], [3.699, 1.387, 9.668], [4.431, 9.466, 13.0], [9.142, 8.653, 8.734], [6.147, 5.694, 6.364], [2.276, 0.732, 5.934], [8.913, 0.657, 7.7], [0.764, 5.646, 11.294], [10.33, 0.14, 5.556], [8.804, 7.4, 14.327], [8.212, 4.478, 7.607], [8.246, 7.528, 12.821], [4.796, 1.503, 5.784], [0.901, 0.846, 12.258], [2.027, 4.667, 6.853], [3.147, 6.51, 10.424], [7.777, 2.498, 12.094], [4.857, 2.436, 10.1], [0.05, 9.358, 9.154], [6.106, 3.385, 9.655], [3.199, 1.332, 17.526], [6.15, 0.655, 12.229], [1.829, 7.442, 12.412], [6.69, 4.342, 7.064], [7.545, 0.778, 5.44], [4.416, 7.71, 6.169], [2.776, 3.269, 6.444], [7.659, 0.905, 11.747], [5.593, 3.934, 8.206], [2.401, 5.958, 5.886], [9.656, 5.201, 7.715], [9.346, 6.672, 7.104], [2.834, 4.73, 12.533], [8.824, 0.057, 6.168], [10.28, 0.426, 13.382], [0.558, 7.281, 11.395], [0.782, 8.249, 10.103], [1.202, 10.078, 6.261], [2.55, 5.073, 8.342], [4.798, 6.534, 8.485], [7.886, 4.508, 14.284], [5.792, 7.992, 15.163], [6.364, 1.635, 6.197], [8.942, 4.801, 11.595], [6.475, 1.238, 7.779], [10.237, 4.539, 10.695], [3.366, 1.736, 6.551], [7.773, 1.135, 8.762], [0.888, 9.844, 7.852], [2.967, 6.304, 12.024], [8.456, 7.984, 7.429], [6.737, 3.186, 5.952], [6.294, 4.483, 10.797], [7.736, 0.34, 10.182], [1.851, 8.677, 5.668], [4.752, 8.624, 20.285], [4.778, 1.844, 23.986], [2.194, 6.771, 17.409], [8.904, 6.985, 18.233], [7.52, 1.769, 17.11], [3.027, 0.696, 24.41], [4.443, 8.827, 17.594], [7.196, 8.776, 12.708], [3.025, 9.762, 22.883], [6.53, 9.76, 22.881], [8.463, 1.941, 18.886], [4.777, 3.097, 22.404], [1.071, 1.878, 16.55], [6.53, 8.388, 24.351], [10.028, 8.386, 24.362], [8.288, 8.349, 22.4], [2.979, 9.492, 20.868], [3.025, 5.948, 24.411], [3.293, 6.972, 20.053], [4.778, 0.373, 22.595], [10.025, 4.507, 22.887], [8.277, 5.625, 22.591], [6.528, 0.695, 24.409], [10.614, 6.723, 19.412], [8.218, 3.546, 20.097], [4.777, 7.095, 23.983], [8.143, 4.838, 16.207], [1.269, 8.349, 22.4], [8.28, 3.099, 22.402], [1.532, 9.253, 18.765], [6.71, 0.146, 18.122], [8.877, 0.249, 12.578], [1.276, 0.376, 22.594], [3.024, 4.508, 22.889], [4.776, 5.622, 22.596], [1.56, 3.288, 20.137], [5.62, 7.072, 19.262], [6.529, 3.137, 24.357], [8.98, 0.696, 16.305], [8.279, 0.376, 22.591], [4.889, 3.095, 19.126], [9.976, -0.168, 20.702], [1.276, 3.098, 22.407], [3.023, 8.388, 24.351], [6.527, 5.947, 24.41], [8.279, 1.843, 23.985], [6.527, 4.509, 22.886], [8.023, -0.082, 19.876], [4.778, 8.347, 22.4], [8.302, 8.65, 19.077], [3.088, 4.46, 20.715], [4.786, 5.248, 19.796], [2.292, 3.411, 18.11], [10.273, 1.745, 14.326], [1.501, 7.144, 15.192], [8.279, 7.095, 23.982], [10.57, 9.57, 14.242], [10.023, 3.135, 24.361], [4.378, 3.262, 17.126], [1.396, 0.131, 20.223], [1.274, 7.096, 23.984], [6.448, 4.532, 20.746], [10.024, 5.943, 24.412], [10.028, 9.757, 22.885], [10.027, 0.692, 24.412], [1.275, 5.624, 22.596], [4.874, 1.895, 20.682], [6.795, 1.651, 20.674], [1.017, 1.615, 18.908], [5.255, 7.014, 17.027], [3.027, 3.138, 24.362], [1.276, 1.842, 23.989], [4.358, 6.713, 12.731], [6.562, 3.62, 16.832], [6.467, 9.511, 20.819], [4.597, 0.174, 19.538], [3.804, 3.376, 13.46], [5.467, 1.471, 16.44], [9.958, 8.536, 17.02], [4.57, 5.216, 17.79], [3.539, 3.454, 15.271], [10.295, 7.951, 15.382], [5.502, 3.83, 13.288], [7.16, 6.539, 16.947], [10.143, 3.894, 20.644], [2.719, 1.711, 20.737], [9.193, 3.121, 16.405], [3.763, 1.575, 12.824], [2.509, 6.786, 16.043], [8.389, 4.989, 18.714], [9.685, 6.147, 16.446], [7.058, 6.412, 12.649], [5.565, 7.989, 13.387], [1.815, 2.07, 17.735], [4.768, 0.166, 17.678], [1.741, 7.458, 19.059], [7.357, 4.313, 12.473], [3.763, 6.547, 15.676]]}, "run_times": ["melt and quench of 2 cells with the learned potential PET-MAD, 64 runs (170 atoms): 2,084 to 5,626 s each on 4 vCPUs (AMD EPYC, Intel Xeon).", "r²SCAN relaxation, 126 runs (170 atoms): 123 to 1,141 s each on 16 vCPUs (AMD EPYC, Intel Xeon).", "HSE06 single point, 4 runs (170 atoms): 560 to 1,243 s each on 16 vCPUs (Intel Xeon)."]}